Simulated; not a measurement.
{"title": "A matched pair for the selective deposition of Mo: MoF₆, with aniline as the inhibitor, on Mo(110) and on Si₃N₄", "precursor": "MoF₆ [molybdenum hexafluoride]", "inhibitor": "aniline", "co-reactant": "H₂ [hydrogen]", "series": ["Selective deposition: each precursor, after aniline, on two surfaces. The first is bare Mo(110), and the second is amorphous Si₃N₄ with 4.3 NH₂ and 4.3 NH per nm²", "Selective deposition: MoF₆ [molybdenum hexafluoride], after each inhibitor, on two surfaces. The first is bare Mo(110), and the second is amorphous Si₃N₄ with 4.3 NH₂ and 4.3 NH per nm²"], "method": "Plane-wave PAW DFT, on periodic slabs. Learned potentials quenched any glass and proposed the poses and paths, and r²SCAN+rVV10 refined the lowest, so it gives the structures, bond lengths and charges. The other functionals' energies are single points on those structures, with hybrids only where the slab has a gap. A lower pose or path may exist, and only a few sorts of first reaction were searched. On a layer those were up to three sorts at what is left of the surface, and one attack on the inhibitor.", "known_errors": "Such calculations failed our test of whether they predict a measured selectivity. A kinetic rule, which we fixed beforehand, turned their energies into a call of growth on one surface, on the other, or with no selectivity. It was right for 22 of 50 published cases (44%), where always saying “no selectivity” is right for 25. Of the 25 selective cases it got 6 and had 3 backwards, and it called 9 of the other 25 selective. Where all the functionals agreed it was right for 19 of 38. On 24 further cases it got 11, as does that same guess. This tests the slabs, the energies and that rule together, and says nothing of any one energy's accuracy. The simpler comparisons of rates that are given here weren't tested themselves, and neither they nor the methods' agreement should be read as a forecast of whether or where a film grows. Each surface is one small, ideal patch, which is taken to stay as it is. A rate is that of the most reactive site that was found, however scarce, so a face with few such sites can seem as reactive as one with many. Steps, grain boundaries, dirt, later reactions, the precursor's decomposition in the gas and the growth of nuclei are left out, so a ratio of first steps' rates isn't a film's selectivity. This method's transition states missed our check against measurements: r²SCAN+rVV10 put 18 of 19, mostly of small molecules on silicon and metals, lower against the gas than experiments do, and was off by 0.38 eV on average (76% of their mean size, or 3.7 decades in a rate at 250 °C), and rev-vdW-DF2 by 0.30 eV (59%). A second check judged r²SCAN+rVV10's mean errors by pass marks that we fixed beforehand. Its measurements are mostly of small molecules, and its desorptions mostly of weakly bound ones, near 200 K. The 55 free-energy barriers to desorption from metals were 22% off, mostly too high, which passes, but is no better than guessing one value for all (rev-vdW-DF2 was 30% off, mostly too low, and misses). Without Au and Ag r²SCAN+rVV10's error is 32%, which would miss. The 31 on bare oxides and graphite were 18% off, which passes (rev-vdW-DF2 was 29% off, and misses). The 20 prefactors of desorption were 1.5 decades off, mostly too high, which only just passes, but is no better than guessing one value for all. The 16 free-energy barriers to a first reaction on metals were 26% off, mostly too low, which misses (rev-vdW-DF2 was 26% off, mostly too low, and misses). The 14 free-energy barriers to a layer's decomposition on metals were 51% off, mostly too high, which misses, and is no better than guessing one value for all (rev-vdW-DF2 was 50% off, and misses). The worst was four times too high, in a perfect layer that left its fragments no free site, and 3 more layers gave no value. The 10 chances that a precursor reacts at a collision were 4.2 decades off, too high in 8, which misses, and is no better than guessing one value for all (rev-vdW-DF2 was 4.0 decades off, too high in 8, and misses). About half of those references are our estimates from the dose that saturates a face, whereas the calculation is for its best site. The 12 chances that H₂ or CH₄ reacts at a collision with a metal were 1.6 decades off, too high in 12, which passes (rev-vdW-DF2 was 1.0 decades off, too high in 10, and passes). The 43 full layers' densities were 27% off, which misses. On metals the outcome was right for 42 of 43 molecules that react on heating, and 18 of 27 that leave whole, which misses. Another 5 of its slowest cases hadn't ended. No rate was checked for a precursor of Mo, Ru or Hf, on a native oxide, or for any precursor on a layer. The Si₃N₄ slab isn't in its lowest form. The values here count from the slab as it was prepared, unless they say otherwise.", "definitions": "Energies are electronic ones, in eV, with no zero-point term. A binding energy, a top and a reaction energy count from the surface and the molecule apart, and are negative where they lie lower. A reaction's top is its highest saddle, or what stands in for one, and its products may lie higher still. Its barrier is that top above the whole molecule's bound state, as it's given. No barrier was searched between that state and the gas or a path's start, so the desorption barrier is taken as the binding's size. A reaction's values are those of the site where its path was followed, and its product may lie lower at another. A table of the fastest reaction's rates takes each method's own fastest at each temperature. But on a layer each reaction's way in from the gas was followed too, and gives the top where it's the harder step. A layer's loss counts from the intact layer, with any co-reactant apart. It's that of one of the better-held molecules, so a weaker one may go sooner, and the last ones later. A method that has no value for it is given r²SCAN+rVV10's in the fates. Those and the uptakes are a freshly dosed layer's, before any co-reactant. A star marks what is bound to the surface, and ·H a molecule or ligand that has taken up a hydrogen.", "rates": {"about": "Rates are by transition-state theory, from each named method's energies on r²SCAN+rVV10's structures, with a value for each temperature. The spread is the range of the methods' logarithms. rev-vdW-DF2 and optB88-vdW are close kin, so their agreement shows little. Gases are ideal, with their translation, rigid rotation, symmetry number and spin. Calculated vibrations are r²SCAN+rVV10's harmonic ones, of the whole molecule and of the surface's light atoms that it engages. A small imaginary one counts as real, and any under 50 cm⁻¹ is raised to that. Vibrations from the clean face are r²SCAN+rVV10's harmonic ones for the same sort of state without the inhibitor, so they leave out any entropy that crowding takes. Estimated vibrations come from a rule of ours, which turns a gas's rigid motions into soft vibrations and is fitted to calculated ones, so their prefactors are only typical ones. On 919 calculated states, most of them outside that fit, it misses the free energy's thermal part by 12% on average (about 13-fold in a rate at 280 °C), and by far more with bulky ligands, so it's shifted to match a like calculated state where there is one. Every site is taken to cover 0.2 nm², to match the calculated one, to ignore its neighbours and to trap each molecule that strikes it while it's empty. Desorption follows from that by detailed balance. “At once” marks a constant over kT/h, about 10¹³ s⁻¹, where this theory fails and no spread is given. A reaction's rate is how fast an unreacted site is converted for good, if that were its only reaction. A product can fall back until its by-product leaves, or until a further step uses it up, which is assumed to take a second. Only the time that a site spends unreacted is counted, so a rate can exceed that step's. A reaction with no barrier, whose product lies below the bound molecule, is taken straight from the gas, with no wait as that molecule, so its rate is an upper limit. A layer's group that leaves as a molecule counts as lost only once it's in the gas. An H atom that splits off an arriving molecule on a metal is assumed not to return. The rate includes the wait for a molecule, so it can't exceed the collisions, and methods that all reach that limit may still differ on the barrier. Tunnelling, other conformers and a weakly bound molecule's free gliding are left out, so the spread isn't the whole error. These are single steps on an ideal face, and not rates of growth.", "celsius": [250, 400, 550], "pressures_Pa": {"precursor": 10, "inhibitor": 100, "co-reactant": 100}}, "surfaces": {"Mo(110)": {"is": "bare Mo(110)", "work_function_eV": {"r²SCAN+rVV10": 4.74}}, "Si₃N₄": {"is": "amorphous Si₃N₄ with 4.3 NH₂ and 4.3 NH per nm²", "note": "This is one patch of 1.2 nm² of one glass, whose sites differ from each other and from other patches'. Its top has tetrahedra that share an edge, which may be unusually reactive.", "slab's_band_edges_from_the_vacuum_eV": {"r²SCAN+rVV10": {"highest_filled": -4.53, "lowest_empty": -0.76}, "HSE06-D3(BJ)": {"highest_filled": -5.15, "lowest_empty": -0.75}}}}, "precursor_on_the_clean_surfaces": {"Mo(110)": {"whole_molecule": {"held_by": "4 bonds between its F and the face's Mo and 2 bonds between its Mo and the face's Mo", "shortest_distances_Å": {"its F to the face's Mo": 2.07, "its Mo to the face's Mo": 3.21}, "its_most_stretched_bond": "Mo–F, by 13%", "bader_charge_of_the_bound_molecule_e": -1.64, "binding_energy_eV": {"r²SCAN+rVV10": -3.39, "rev-vdW-DF2": -2.59, "optB88-vdW": -2.79, "spread": "0.80 eV (24%)"}, "vibrations": "calculated", "desorption": {"log10_prefactor_per_second_at_400_C": 15.7, "log10_rate_constant_per_second": {"r²SCAN+rVV10": [-15.9, -8.8, -4.3], "rev-vdW-DF2": [-8.1, -2.8, 0.6], "optB88-vdW": [-10.0, -4.3, -0.7], "spread": [7.8, 6.0, 4.9]}}}, "fastest_reaction_by_r²SCAN+rVV10_at_400_C": {"equation": "MoF₆ → MoF₄* + F* + F*", "doubts": ["Some of these results are doubtful; see the notes after them."], "sort": "a reaction in which its Mo–F bond parts", "bader_charge_of_the_gas's_atoms_at_its_end_e": -3.02, "reaction_energy_eV": {"r²SCAN+rVV10": -6.16, "rev-vdW-DF2": -5.26, "optB88-vdW": -5.4, "spread": "0.90 eV (15%)"}, "vibrations": "calculated", "notes_on_the_results": {"doubts": ["No barrier was found on the path to its product, so its rate is an upper limit.", "Its reaction energy is that of a lower form of the product, to which no way was calculated."]}}, "other_reactions": [{"equation": "MoF₆ → MoF₄* + F* + F*, in which further bonds part too", "doubts": ["Some of these results are doubtful; see the notes after them."], "r²SCAN+rVV10": {"reaction_energy_eV": -6.08}, "notes_on_the_results": {"doubts": ["Bonds other than its own changed too, and the energies include that.", "Its reaction energy is that of a lower form of the product, to which no way was calculated."]}}]}, "Si₃N₄": {"cell": "1.16 nm², 105 atoms before the gas, 1×1 k-points and 570 eV", "whole_molecule": {"held_by": "1 bond between its Mo and the face's N and 4 hydrogen bonds between its F and the face's H", "shortest_distances_Å": {"its Mo to the face's N": 2.32, "its F to the face's H": 2.12}, "bader_charge_of_the_bound_molecule_e": -0.38, "binding_energy_eV": {"r²SCAN+rVV10": -1.23, "rev-vdW-DF2": -0.95, "optB88-vdW": -1.14, "HSE06-D3(BJ)": -1.15, "spread": "0.28 eV (23%)"}, "vibrations": "calculated", "desorption": {"log10_prefactor_per_second_at_400_C": 17.3, "log10_rate_constant_per_second": {"r²SCAN+rVV10": [7.0, 9.3, 10.8], "rev-vdW-DF2": [9.7, 11.4, 12.5], "optB88-vdW": [7.9, 10.0, 11.3], "HSE06-D3(BJ)": [7.8, 9.9, 11.3], "spread": [2.7, 2.1, 1.7]}}}, "fastest_reaction_by_r²SCAN+rVV10_at_400_C": {"equation": "N–H* + MoF₆ → N–MoF₅* + HF", "doubts": ["Some of these results are doubtful; see the notes after them."], "sort": "exchange of its F with the face's N–H", "lengths_at_its_top_Å": {"N–H, parting": 1.43, "Mo–F, parting": 1.9, "Mo–N, forming": 2.2}, "reaction_energy_with_the_by_product_in_the_gas_eV": {"r²SCAN+rVV10": -0.37, "rev-vdW-DF2": -0.33, "optB88-vdW": -0.47, "HSE06-D3(BJ)": -0.64, "spread": "0.31 eV (84%)"}, "desorption_barrier_of_the_by_product_eV": {"r²SCAN+rVV10": 0.44, "rev-vdW-DF2": 0.39, "optB88-vdW": 0.44, "HSE06-D3(BJ)": 0.35, "spread": "0.09 eV (20%)"}, "vibrations": "calculated", "log10_prefactor_per_second_at_400_C": 12.1, "notes_on_the_results": {"doubts": ["Another proposed path, which might be lower, came to nothing in DFT."]}}, "other_reactions": [{"equation": "MoF₆ → MoF₅* + F*, opening one of the face's Si–N bonds", "r²SCAN+rVV10": {"reaction_energy_eV": -1.85}, "notes_on_the_results": {"doubts": ["At 400 °C its product mostly falls back."]}}]}}, "inhibitor_on_the_clean_surfaces": {"Mo(110)": {"whole_molecule": {"held_by": "10 bonds between its C and the face's Mo and 1 bond between its N and the face's Mo", "shortest_distances_Å": {"its C to the face's Mo": 2.2, "its N to the face's Mo": 2.3}, "its_most_stretched_bond": "C–C, by 5%", "bader_charge_of_the_bound_molecule_e": -0.97, "binding_energy_eV": {"r²SCAN+rVV10": -3.47, "rev-vdW-DF2": -3.16, "optB88-vdW": -2.94, "spread": "0.53 eV (15%)"}, "vibrations": "calculated", "desorption": {"log10_prefactor_per_second_at_400_C": 18.8, "log10_rate_constant_per_second": {"r²SCAN+rVV10": [-14.3, -6.9, -2.2], "rev-vdW-DF2": [-11.3, -4.6, -0.3], "optB88-vdW": [-9.2, -2.9, 1.0], "spread": [5.1, 4.0, 3.2]}}}, "fastest_reaction_by_r²SCAN+rVV10_at_400_C": {"equation": "aniline → NHPh* + H*, by N–H scission", "doubts": ["Some of these results are doubtful; see the notes after them."], "sort": "scission of its N–H bond", "lengths_at_its_top_Å": {"N–H, parting": 1.4}, "bader_charge_of_the_gas's_atoms_at_its_end_e": -1.69, "vibrations": "calculated", "log10_prefactor_per_second_at_400_C": 13.5, "notes_on_the_results": {"doubts": ["By r²SCAN+rVV10 at 400 °C its H could return within a second, so its rate holds only if that H is carried off.", "Its reaction energy is that of a lower form of the product, to which no way was calculated."]}}, "other_reactions": [{"equation": "aniline → C₆H₆N* + H*, by C–H scission"}]}, "Si₃N₄": {"cell": "1.16 nm², 105 atoms before the gas, 1×1 k-points and 510 eV", "whole_molecule": {"held_by": "1 hydrogen bond between its H and the face's N", "shortest_distances_Å": {"its H to the face's N": 2.11}, "bader_charge_of_the_bound_molecule_e": -0.02, "binding_energy_eV": {"r²SCAN+rVV10": -0.89, "rev-vdW-DF2": -0.82, "optB88-vdW": -0.97, "HSE06-D3(BJ)": -0.98, "ωB97M-V": -0.91, "spread": "0.16 eV (18%)"}, "vibrations": "calculated", "desorption": {"log10_prefactor_per_second_at_400_C": 16.9, "log10_rate_constant_per_second": {"r²SCAN+rVV10": [9.6, 11.3, 12.3], "rev-vdW-DF2": [10.3, 11.8, 12.7], "optB88-vdW": [8.8, 10.6, 11.7], "HSE06-D3(BJ)": [8.8, 10.6, 11.7], "ωB97M-V": [9.4, 11.1, 12.2], "spread": [1.5, 1.2, 1.0]}}}, "fastest_reaction_by_r²SCAN+rVV10_at_400_C": {"equation": "NH₂* + aniline → NHPh* + NH₃", "sort": "condensation of its N–H with the face's N–H group", "lengths_at_its_top_Å": {"N–H, parting": 1.7, "H–N, forming": 1.06, "Si–N, forming": 2.51}, "reaction_energy_with_the_by_product_in_the_gas_eV": {"r²SCAN+rVV10": -0.27, "rev-vdW-DF2": -0.25, "optB88-vdW": -0.33, "HSE06-D3(BJ)": -0.35, "ωB97M-V": -0.32, "spread": "0.10 eV (37%)"}, "desorption_barrier_of_the_by_product_eV": {"r²SCAN+rVV10": 0.51, "rev-vdW-DF2": 0.48, "optB88-vdW": 0.54, "HSE06-D3(BJ)": 0.51, "ωB97M-V": 0.5, "spread": "0.06 eV (12%)"}, "vibrations": "calculated and estimated", "log10_prefactor_per_second_at_400_C": 11.5}, "other_reactions": [{"equation": "aniline → NHPh* + H*, by N–H scission, opening one of the face's Si–N bonds", "notes_on_the_results": {"doubts": ["At 400 °C its product mostly falls back."]}}]}}, "inhibitor_layers": {"Mo(110)": {"form": "a layer of C₆H₆N from aniline, held by N–Mo and C–Mo bonds (aniline → C₆H₆N* + ½ H₂)", "molecules_in_the_cell": 4, "molecules_per_nm2": 2.6, "height_Å": 2.8, "bonds_to_the_face": {"N–Mo": {"for_each_molecule": 2.2, "mean_Å": 2.29}, "C–Mo": {"for_each_molecule": 9.5, "mean_Å": 2.43}}, "share_of_the_face_hidden_from_above": 0.93, "widest_opening_from_above_Å": 1.1, "widest_opening_with_one_missing_Å": 4.7, "energy_of_adding_the_first_eV": {"r²SCAN+rVV10": -3.3, "rev-vdW-DF2": -3.06, "optB88-vdW": -2.84, "spread": "0.46 eV (14%)"}, "loss_by_H₂": {"equation": "C₆H₆N* + H₂ → aniline + H*", "doubts": ["Some of these results are doubtful; see the notes after them."], "note": "In r²SCAN+rVV10 its top is crossed far faster than this, and the rate is set by the escape of what leaves.", "reaction_energy_with_the_by_product_adsorbed_eV": {"r²SCAN+rVV10": -0.27, "rev-vdW-DF2": -0.11, "optB88-vdW": -0.04, "spread": "0.23 eV (85%)"}, "reaction_energy_with_the_by_product_in_the_gas_eV": {"r²SCAN+rVV10": 2.42, "rev-vdW-DF2": 2.2, "optB88-vdW": 2.02, "spread": "0.40 eV (17%)"}, "the_same_with_the_product_settled_to_a_lower_form_which_the_rates_do_not_use_eV": {"r²SCAN+rVV10": 2.03, "rev-vdW-DF2": 1.83, "optB88-vdW": 1.66, "spread": "0.37 eV (18%)"}, "vibrations": "calculated", "notes_on_the_results": {"doubts": ["A stretch of its way has no located saddle, and a higher one may lie there.", "One of its bonds parts where no saddle was located, so its saddle is that of another stage.", "The layer is crowded, in that its weakest molecule gains 0.5 eV less than a lone one in r²SCAN+rVV10. Any one molecule's loss can relieve that, so a fast loss may only thin the layer."]}}}, "Si₃N₄": {"no_layer": "No layer was built, since by r²SCAN+rVV10 the whole molecule leaves within a second even at 100 °C, and no reaction that was found would leave a lasting product within an hour at 1 kPa and up to 400 °C."}}, "precursor_on_a_full_layer": {"Mo(110)": {"cell": "1.54 nm², with 140 atoms in the slab and its layer, 2×2 k-points and a cutoff of 570 eV", "doubts": ["Some of these results are doubtful; see the notes after them."], "whole_molecule": {"held_by": "the charge that it has traded with the surface, with hydrogen bonding of its F to an inhibitor's H", "shortest_distances_Å": {"its F to an inhibitor's H": 1.75}, "height_of_its_Mo_above_the_undisturbed_layer's_highest_heavy_atom_Å": 3.1, "bader_charge_of_the_bound_molecule_e": -0.95, "binding_energy_eV": {"r²SCAN+rVV10": -2.11, "rev-vdW-DF2": -1.71, "optB88-vdW": -1.95, "spread": "0.40 eV (19%)"}, "vibrations": "estimated", "desorption": {"log10_prefactor_per_second_at_400_C": 15.3, "log10_rate_constant_per_second": {"r²SCAN+rVV10": [-3.7, 0.6, 3.3], "rev-vdW-DF2": [0.2, 3.6, 5.7], "optB88-vdW": [-2.1, 1.8, 4.3], "spread": [3.9, 3.0, 2.4]}}}, "fastest_reaction_by_r²SCAN+rVV10_at_400_C": {"equation": "MoF₆ → MoF₄* + F* + F*", "doubts": ["Some of these results are doubtful; see the notes after them."], "sort": "a reaction in which its Mo–F bond parts", "lengths_at_its_top_Å": {"Mo–F, parting": 2.77}, "reaction_energy_eV": {"r²SCAN+rVV10": -2.62, "rev-vdW-DF2": -1.79, "optB88-vdW": -2.32, "spread": "0.83 eV (32%)"}, "vibrations": "from the clean face and estimated", "log10_prefactor_per_second_at_400_C": 12.3, "notes_on_the_results": {"doubts": ["By r²SCAN+rVV10 at 400 °C its product mostly falls back, so its rate rests on the assumed further step, and would be higher if that is quicker.", "The search moved inhibitors by up to 3.7 Å across the face, and the energies include that. No barrier to those moves was calculated, so the layer may block more than this shows."]}}, "note_on_the_rates": "They take the molecule to wait as the bound ion, whose coverage isn't known. An empty site's rate, which is an upper limit, has a log10 of 4.1 at 400 °C in r²SCAN+rVV10.", "other_reactions": [{"equation": "MoF₆ → MoF₅* + F*", "doubts": ["Some of these results are doubtful; see the notes after them."], "r²SCAN+rVV10": {"reaction_energy_eV": -1.96}, "notes_on_the_results": {"doubts": ["At 400 °C its product mostly falls back.", "The search moved inhibitors by up to 1.9 Å across the face, and the energies include that. No barrier to those moves was calculated, so the layer may block more than this shows."]}}, {"equation": "[C₆H₆N]* + MoF₆ → F* + [C₆H₆N]MoF₅*, where the inhibitor's group is in square brackets", "r²SCAN+rVV10": {"reaction_energy_eV": -1.72}, "notes_on_the_results": {"doubts": ["At 400 °C its product mostly falls back."]}}], "notes_on_the_results": {"doubts": ["The bound precursor is partly or wholly an ion, with no bond to the face or the layer. Such ions repel, so this binding holds only for about one to a cell, and doesn't show that they would fill the sites. No hybrid checked that transfer of charge, which semilocal functionals tend to overstate."]}}}, "precursor_on_a_layer_with_one_molecule_missing": {"Mo(110)": {"cell": "1.54 nm², with 127 atoms in the slab and its layer, 2×2 k-points and a cutoff of 570 eV", "not_searched": ["No further reaction was searched, since in the learned potential the precursor reacts freely with the face itself."], "whole_molecule": "No adsorbed state in which it stays whole is given.", "other_reactions": [{"equation": "MoF₆ → its products* (Mo–F parted)", "doubts": ["Some of these results are doubtful; see the notes after them."], "r²SCAN+rVV10": {"reaction_energy_eV": -5.86}, "notes_on_the_results": {"doubts": ["No barrier was found.", "That nothing hinders its way from the gas is the learned potential's finding alone."]}}], "notes_on_the_results": {"doubts": ["No sound bound state of the whole precursor was found, but a pose reacted as DFT relaxed it."]}}}, "comparison": {"about": "These are calculated steps on ideal slabs, and no forecast of whether or where a film grows, even where the methods agree. A rule that we built on such steps called 22 of 50 published cases of selective deposition rightly (44%), where always saying “no selectivity” gets 25. What follows comes from the same states as the rates above. The precursor's uptake is how often an empty site gains it for at least a second. Where the bound molecule stays that long, every collision is assumed to count, less any that a calculated saddle before that state turns back. Otherwise it's the collisions times the chance of its likeliest reaction that leaves its central atom there. It has a range where a product can fall back or carry that atom off, or where the whole molecule, if it ignored its neighbours, would fill most sites but leaves within a second, as the further step that uses that state up takes a second or no time. Where r²SCAN+rVV10 has a by-product leave within that second, its calculated exit is the further step, and gives no range. By our own criterion the inhibitor stays where a lone molecule takes the layer's form within 100 s at 100 Pa, and then can't return to the gas within a second. A form that loses an H to a metal, or an acidic one to a bare metallic nitride's N or a metal's adsorbed O (whose hop to the metal is assumed), stays instead unless it's over 0.2 eV uphill in free energy, with that H adsorbed or gone as H₂ at 0.1 Pa, and always where we lack the H's energy. The layer is then taken to be complete, unless heat removes one of its molecules, or takes one over the top of a scission on a metal (other than a β hydrogen's), within a second, which may only thin it, and the precursor then has no rate. Nor has it where a form that wouldn't last crosses such a top, or loses one of two fragments other than H, sooner than it returns to the gas. Otherwise, where no form stays the surface is taken to be clean, though a few molecules may still break there, and where only another form does, whose layer wasn't calculated, the precursor has no rate. A layer is full by our own cut-off on what a further molecule gains, and a missing molecule's site is as it was before the inhibitor came. Further bonds, cross-links and reactions of a molecule's leftover ligands are left out, and only a few sorts of loss were searched. A form that has given off a by-product is assumed not to return, though on a hydroxylated oxide it might, by taking a neighbouring OH's proton.", "the_inhibitor's_fate": {"Mo(110)": {"note": "These leave out its decomposition, which has no calculated rate.", "r²SCAN+rVV10": ["stays unless it decomposes", "stays unless it decomposes", "stays unless it decomposes"], "rev-vdW-DF2": ["stays unless it decomposes", "stays unless it decomposes", "stays unless it decomposes"], "optB88-vdW": ["stays unless it decomposes", "stays unless it decomposes", "stays unless it decomposes"]}, "Si₃N₄": {"r²SCAN+rVV10": ["reacts too slowly to stay", "reacts too slowly to stay", "reacts too slowly to stay"], "rev-vdW-DF2": ["reacts too slowly to stay", "reacts too slowly to stay", "reacts too slowly to stay"], "optB88-vdW": ["reacts too slowly to stay", "reacts too slowly to stay", "reacts too slowly to stay"], "HSE06-D3(BJ)": ["reacts too slowly to stay", "reacts too slowly to stay", "reacts too slowly to stay"], "ωB97M-V": ["reacts too slowly to stay", "reacts too slowly to stay", "reacts too slowly to stay"]}}, "log10_of_the_precursor's_uptake_on_Mo(110)_over_that_on_Si₃N₄": {"without the inhibitor": {"r²SCAN+rVV10": [0.2, 1.0, 1.7], "rev-vdW-DF2": [2.2, 2.9, 3.3], "optB88-vdW": [0.5, 1.8, "1.4 to 2.4"], "spread": [2.0, 1.9, 1.9]}}, "at_400_C": {"the inhibitor": "By r²SCAN+rVV10, on Mo(110) the inhibitor stays unless it decomposes, and on Si₃N₄ it reacts too slowly to stay. On Mo(110) no rate is given for the layer's loss by heat. The film's own surface is like Mo(110), so in this model further doses of the inhibitor would fare on the film as they do there.", "without the inhibitor": "By r²SCAN+rVV10, on Mo(110) the precursor binds by 3.4 eV and stays, and is assumed to be taken up at every collision, which is an upper limit, as any barrier on its way in is left out. On Si₃N₄ the precursor is taken up by reacting (N–H* + MoF₆ → N–MoF₅* + HF), at about 10^3 s⁻¹. Its calculated uptake is at least tenfold faster on Mo(110) by all 3 methods. It's over 1 s⁻¹ on both by all 3 methods."}}, "run_times": {"about": "Measured hours of all the calculations that this pair draws on, most of which other records share. A card is a GPU.", "programs": ["dft", "dft", "PET-MAD-S 1.6.0", "dft-python", "simple-dftd3 1.7"], "r²SCAN+rVV10": {"core_hours": 1937.28, "card_hours": 0.94}, "rev-vdW-DF2": {"core_hours": 162.54}, "optB88-vdW": {"core_hours": 184.67}, "HSE06-D3(BJ)": {"core_hours": 0.98, "card_hours": 0.1}, "ωB97M-V": {"core_hours": 0.26, "card_hours": 0.08}, "searches, and other runs": {"core_hours": 377.33, "card_hours": 0.23}}}